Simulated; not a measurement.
{"formula": "ZrNbAl4", "space_group": "F-43m", "property": "orbital make-up of the electronic states", "method": {"name": "r²SCAN, with Löwdin's projections of the states", "program": "our DFT code", "known_error": "In our tests on 61 crystals, our DFT code and VASP agreed within 0.05 eV on a centre and 1 point on a share nine times in ten, but another choice of orbitals often changes a share by 10 to 60% of itself, and typically moves a centre by 0.1 eV, or by 0.3 for an early metal's d and 0.7 for a metal's p."}, "notes": ["Our DFT code projects the states on free atoms' orbitals, made orthogonal by Löwdin's method, and our own script averages over energy, so counts and shares are approximate.", "A shell's centre is the mean energy of the middle 80% of its filled states, over all its element's atoms, and its marks are the means around their 10% and 90% points. Its count includes its share of the bonds, so a formally empty shell has one too.", "Energies are from the Fermi level, and states are counted down to −17 eV. A shell may have gaps between its marks, so its centre is a mean and needn't be a level. Weight in a distant band can pull a mark far out, and the centre too.", "Densities of states are of both spins, and are converged to about 5%, except beside narrow peaks and in dips. Those at the Fermi level are averaged over about 0.1 eV, so beside a steep edge they take in its tail.", "The rest of the states lies in shells that aren't named, such as most elements' outer s, or in no orbital, as between the atoms. Most metals' empty p shells aren't projected on, so their neighbours' counts and shares take in part of that weight."], "structure": {"cell": {"a": 7.363}, "sites": [["Zr", "4a", 0, 0, 0], ["Nb", "4c", 0.25, 0.25, 0.25], ["Al", "16e", 0.6252, 0.6252, 0.6252]], "relaxed_in": "r²SCAN", "starting_structure": "a calculated one from the Alexandria database"}, "values": {"filled_shells": {"Zr 4d": {"electrons_per_atom": 3.2, "centre_eV": -2.24, "lower_mark_eV": -5.4, "upper_mark_eV": -0.5}, "Nb 4d": {"electrons_per_atom": 4.5, "centre_eV": -2.05, "lower_mark_eV": -4.8, "upper_mark_eV": -0.6}, "Al 3p": {"electrons_per_atom": 2.3, "centre_eV": -4.28, "lower_mark_eV": -8.5, "upper_mark_eV": -1.7}}, "states_at_the_fermi_level_per_eV_per_atom": 0.34, "mean_states_per_eV_per_atom_in_ranges_from_the_fermi_level": {"−1.5 to 0 eV": 0.42, "−0.3 to 0 eV": 0.34, "0 to 0.3 eV": 0.44, "0 to 1.5 eV": 0.61}, "shares_at_the_fermi_level_percent": {"Zr 4d": 37, "Nb 4d": 33, "Al 3p": 20, "the rest": 10}, "states_at_the_fermi_level_per_eV_per_atom_of_its_element": {"Zr 4d": 0.75, "Nb 4d": 0.65, "Al 3p": 0.1}}, "ground_state": {"method": "r²SCAN", "program": "our DFT code", "energy_above_hull_meV_per_atom": 55, "magnetic_order": "none"}, "notes_on_the_results": {"notes": ["Within 1.5 eV of the Fermi level the density of states, per eV and atom and averaged over about 0.1 eV, is highest (0.99) at +0.60 eV. It stays above half of that from +0.23 to +1.38 eV. Within 1.5 eV of the Fermi level it is lowest (0.065) at −0.60 eV."]}, "run_times": {"this_property": ["Our DFT code, r²SCAN single point with density of states (6 atoms, 8×8×8 k-mesh, 16×16×16 k-mesh for the density of states): 13 s on 4 vCPUs (AMD EPYC)."]}}